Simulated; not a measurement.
{"formula": "Ta3Cr", "space_group": "P4/mmm", "property": "optical response and colour of a metal", "method": {"name": "r²SCAN", "program": "dft", "known_error": "In our tests on 21 metals, its reflectance near 633 nm missed the measured one by 4 percentage points in the median, but by 19 to 28 in copper, TiN and AuAl₂, and in an earlier test by 38 in VN."}, "notes": ["The spectrum is that of independent particles, without local fields or spin–orbit coupling. The free electrons' damping isn't calculated, but taken as 0.1 eV. The transitions between bands are smeared by 0.1 eV, and their lifetimes, which would smooth peaks and dips, are left out.", "A reflectance is a flat surface's at normal incidence, and the colour is that of its mirror reflection in daylight. They and ε are means over polarisations. The film is free-standing and has that mean ε, and the sunlight is AM1.5G. The sphere is far smaller than the wavelength, and a value for a range is a mean over photon energy.", "These are the figures of the magnetic order that is given, and can change much with that order. The plasma energy and colour can be far off if the moments are false.", "The lowest plasmon is taken as the first energy at which ε₁ rises through zero with an ε₂ under 2, or under 5 if that zero is sharp. The strongest peak of energy loss can lie far higher. Over 8 eV ε₁ often grazes zero, so the plasmon can be many eV wide, and another zero could have counted. Its energy hasn't been tested against measurement.", "The remaining notes are on the crystal's structure and ground state.", "r²SCAN puts the magnetic metals Cr, Fe and Co too low in energy beside many of their compounds, so one that has been made can seem unstable, most of all where that element is among its competing phases.", "r²SCAN can give a metal moments that are too large, or that the real one lacks, and can choose the wrong order."], "caution": "The crystal's structure or ground state is in some doubt; see the notes after the results.", "values": {"unscreened_plasma_energy_of_free_electrons_eV": 6.53, "least_unscreened_plasma_energy_over_polarisations_eV": 4.91, "polarisation_of_plasmon_and_onset": "across c", "lowest_plasmon_eV": 21.99, "interband_onset_eV": null, "reflectance_percent": {"450 nm": 51, "550 nm": 51, "633 nm": 54, "650 nm": 55}, "permittivity_at_633_nm": {"ε1": -0.72, "ε2": 19}, "interband_ε2": {"0.5 eV": 55, "0.75 eV": 32, "1 eV": 21, "1.25 eV": 20, "1.5 eV": 19, "2 eV": 18, "3 eV": 20, "5 eV": 14}, "plasmonic_quality_−ε1/ε2_at_633_nm": 0.04, "colour_CIELAB": {"L*": 77, "a*": 2, "b*": 0, "C*": 2}, "sunlight_absorbed_by_an_opaque_piece_percent": 37, "daylight_through_a_10_nm_film_percent": 23, "width_of_hyperbolic_range_eV": 0.0, "absorption_of_a_small_sphere_in_water_um2_per_um3": {"400 to 700 nm": 12, "700 to 1350 nm": 5.4}, "mean_interband_ε2_from_800_to_2500_nm": 26}, "structure": {"cell": {"a": 3.168, "c": 6.561}, "sites": [["Ta", "1a", 0, 0, 0], ["Ta", "2h", 0.5, 0.5, 0.2705], ["Cr", "1b", 0, 0, 0.5]], "relaxed_in": "r²SCAN", "starting_structure": "a calculated one from the Alexandria database"}, "ground_state": {"method": "r²SCAN", "program": "dft", "energy_above_hull_meV_per_atom": 81, "magnetic_order": "antiferromagnetic", "kind_of_order_is_decided_in_this_method": false}, "notes_on_the_results": {"notes": ["The free electrons' plasma energy is 6.53 eV (7.2 across c and 4.9 along c). The plasmon is given for light polarised across c, where the crystal conducts best. That polarisation's ε₁ first rises through zero at 2.12 eV, but with an ε₂ of 18 that is too damped to count as a plasmon. The lowest zero that is sharp, or has little loss, is the plasmon at 21.99 eV.", "For light polarised across c, the ε₂ of the transitions between bands is already over 1 at 0.3 eV, the lowest energy that is looked at, so no onset is given. A clear window, in which it stays under 1 just above the plasmon, is looked for only where the plasmon lies under 5 eV.", "At 633 nm, by axis, ε is −2.5 + 19i across c and 2.8 + 21i along c. Depending on the polarisation, it reflects 55% across c and 52% along c, a contrast of 3 points.", "The absorption of a small sphere of it in water has no strong, clear peak between 0.5 and 5 eV, but rises to 37 μm² per μm³ by 5 eV. The sphere's plasmon needs ε₁ near −3.5 and a small ε₂.", "From 1.55 eV to 2.11 eV, ε₁ is negative for one polarisation and positive for another, and that is the widest of several such stretches. But to count as hyperbolic it has to be larger in size than ε₂ in both, and no such range is 0.05 eV wide. Within that stretch it comes nearest at 1.96 eV, where ε is −2.4 + 19i across c and 2.8 + 21i along c.", "The remaining notes are on the crystal's structure and ground state.", "The magnetic order is undecided, since the lowest states are too close to rank with confidence."]}, "run_times": {"this_property": ["r²SCAN single point with independent-particle optics (8 atoms, 676 k-points, 338-point k-mesh for the optics, 136 bands, k·p interpolation between the k-points, spin-polarised): 6.6 min on 4 vCPUs (Intel Xeon)."]}}